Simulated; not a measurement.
{"series": "Guests put into the same voids of amorphous Ta₂N, in which only the guest changes", "guest": "Zn", "host": "amorphous Ta₂N", "what": "One extra Zn atom, put in turn into each cell's roomiest void and the roomiest that lies 4.5 Å or more from that, and the lowest way that was found out of the place in which it comes to rest. That can be the site of a host atom, which it has pushed away. These are single hops, often uphill or with neighbours moving too, and not a path across the film.", "method": "Plane-wave PAW DFT in our DFT code, in neutral cells at the host's own lattice, with a Gaussian smearing of 0.1 eV and no vibrational terms. r²SCAN relaxed the atoms to about 0.025 eV/Å, and ran climbing-image elastic bands to 0.06, at the one k-point (¼, ¼, ¼) and without the program's default test that a top has only one unstable direction. Its energies are single points with a search for lower electronic states, on a shifted 2×2×2 mesh, with a smooth cutoff centred on 510 eV, and are extrapolated to no smearing. PBEsol and RPBE have the same structures, scaled to the host's volume in that functional, with no relaxation or search of their own, so a very low barrier can come out negative. They start from r²SCAN's state, or for a foreign guest from V to Ni afresh, with a moment on it.", "search": "The learned potential PET-MAD-S 1.6 let the guest fall, up to six times, to any lower state that it found within 2 Å or behind a barrier under 0.3 eV. It then pulled it in up to 16 directions until it rested in a well 2 Å or more away, and relaxed up to six of those paths. r²SCAN ran up to four of the lowest. From r²SCAN's start, another learned potential then made bands to up to 32 points around the guest, and r²SCAN ran up to three of the lowest. Where r²SCAN met a lower start, both searches proposed again from there, for up to six rounds in all. r²SCAN's lowest band from the last start that moves the guest 1.8 Å or more is given, with any that ends in a well preferred. In 2 of the voids a like guest's result pointed to a much lower path or site, so its path, or its whole structure with this guest in its place, was tried too, with more rounds from any lower start. ", "definitions": "The solution energy is the cell's with the guest, less the host's and that of an atom of the guest's element. Where the host relaxed to a lower state once the guest was taken out, that state is the reference (host_settled_by_eV). The barrier is the path's top over its start, and the top over the element is the sum of those two. Any settling of the glass along the path counts in its top and end. An element's reference is its crystal, relaxed in each functional: hexagonal close-packed Zn. A rate is (kT/h) exp(−barrier/kT), with that prefactor assumed, for a guest that is already at the start. It ignores the hop back, and so is no rate of diffusion. Neighbours lie within 0.45 Å of the sum of the two covalent radii. Charges and volumes are Bader's, and are null where the program warned of unstable basins at or beside the guest, and for Be, whose charges proved erratic. Moments are Hirshfeld's, and in a host that is otherwise no magnet a small one on the cell alone may be an artefact. atoms_near lists those within 3.6 Å of the guest, by their x, y and z from it in Å. band is at the one k-point, and gives each image's distance of the guest from its start in Å, and its energy in eV. Of the other bands, an unfinished one was usually stopped as too high, so its top is no saddle, and one to no well ends under 0.05 eV below its top. band's_warnings are the program's own codes. estimated_change_at_a_relaxed_volume_eV comes from the pressures and the bulk modulus, and isn't included in any value.", "lab_check": "This missed its check. It rests on three loose measurements of Cu's activation energy, with a mark of 25% on average. The last probably includes the energy of solution, and our mean top over the element is 58% under it. We found no value that we could use for amorphous Ta–N, Ta–Si–N, Ti–Si–N, W–N or a carbide. In 32 scored cases in metallic glasses the same barrier was on average 53% off, and too low in all. So these single hops' barriers and rates shouldn't be taken for those of long-range diffusion. No solution energy was checked.", "known_errors": "Sites differ, so in nitrides and carbides a case's mean solution energy has a standard error of about 0.24 eV (34% of its typical size), and its mean barrier one of 0.23 eV (18%). In other hosts those are 0.16 eV (26%) and 0.18 eV (16%). A missed path leaves a barrier too high, and a missed site leaves a solution energy too high and usually its barrier too low. A settling of the glass that no run exposed counts as binding, and leaves a solution energy too low. The later rounds of the search lowered the first round's top by over 0.1 eV in 161 of 791 voids. In 5% of hops the motion across the top is chiefly the host's, so the barrier of the guest's own step may differ. In 15 cases, a search twice as hard from another seed moved 90 solution energies by a mean of 0.24 eV (31% of their mean size): 22 down and 14 up by over 0.1 eV, and at worst by 2.0. It moved 88 barriers by a mean of 0.29 eV (22% of their mean size): 22 down and 24 up by over 0.1 eV, and at worst by 2.5. It moved those 15 cases' mean barriers by a mean of 0.16 eV (12% of their mean size). Going from the one k-point to the mesh moved 1309 barriers of voids and vacancies by a mean of 0.05 eV (5% of their mean size), and a 3×3×3 mesh then moved 16 voids' barriers by a mean of 0.02 eV (1% of their mean size). VASP's r²SCAN, on the same structures, differed from 23 barriers by a mean of 0.005 eV (0.5% of their mean size). The test of a top's order left 13 voids' barriers unchanged, 12 of them in metallic glasses. Three more, in trial cells of nitrides, gave no comparison, as the repeat found a lower start. No larger cell was tried.", "the_host": {"cells": "3 periodic cells with no surface, chosen from four or five for a low energy and no strong Bragg peak, though so small a cell can be partly ordered or demixed. Learned potentials quenched them from the melt (NEP89, under 1 GPa, at about 600 K/ps; PET-MAD-S 1.6 at about 3000 K/ps), with springs to keep hot anions from pairing. The learned PET-MAD-S 1.6 annealed each briefly and kept whichever of 460 or more local disturbances, swaps of unlike atoms among them, lowered it, and r²SCAN relaxed it to about zero stress. Such a glass can still settle further, and a deposited film can be more porous, less pure or crystalline.", "atoms_in_a_cell": {"N": 36, "Ta": 72}, "in_r²SCAN_without_spin": {"density_g_cm3": 14.87, "one_cell's_rough_bulk_modulus_GPa": 240, "states_at_the_Fermi_level_per_eV_and_atom": 0.42, "mean_Bader_charges_e": {"N": -1.76, "Ta": 0.88}}}, "over_the_voids": {"solution_energy_eV": {"count": 6, "mean": {"PBEsol": -0.14, "RPBE": 0.17}, "r²SCAN's_range": [-0.98, 0.79], "r²SCAN's_standard_error": 0.28, "methods'_agreement_beyond_0.05_eV": {"on_each_member's_sign": {"agree": 5, "disagree": 0}, "on_each_pair's_order": {"agree": 14, "disagree": 0}}}, "barrier_eV": {"count": 6, "mean": {"r²SCAN": 1.94, "PBEsol": 2.11, "RPBE": 1.81}, "r²SCAN's_range": [2.69], "r²SCAN's_standard_error": 0.24, "methods'_agreement_beyond_0.05_eV": {"on_each_member's_sign": {"agree": 6, "disagree": 0}, "on_each_pair's_order": {"agree": 14}}}, "top_over_the_element_eV": {"count": 6, "mean": {"r²SCAN": 1.99, "PBEsol": 1.97, "RPBE": 1.98}, "r²SCAN's_range": [0.81, 2.51], "r²SCAN's_standard_error": 0.27, "methods'_agreement_beyond_0.05_eV": {"on_each_member's_sign": {"agree": 6, "disagree": 0}, "on_each_pair's_order": {"agree": 11, "disagree": 2, "too_close_to_tell": 2}}}}, "voids": [{"cell": 1, "solution_energy_eV": {"r²SCAN": -0.54, "PBEsol": -0.72, "RPBE": -0.4}, "barrier_eV": {"r²SCAN": 2.69, "PBEsol": 3.19, "RPBE": 2.61}, "top_over_the_element_eV": {"r²SCAN": 2.16, "PBEsol": 2.48, "RPBE": 2.22}, "end_over_start_eV": {"r²SCAN": 1.63, "PBEsol": 1.84, "RPBE": 1.59}, "log10_of_the_hop's_rate_per_s": {"100 °C": {"r²SCAN": -23.5, "PBEsol": -30.2, "RPBE": -22.4, "spread": 7.8}, "400 °C": {"r²SCAN": -7.0, "PBEsol": -10.8, "RPBE": -6.4, "spread": 4.4}}, "host_settled_by_eV": {"r²SCAN": 0.26}, "in_r²SCAN": {"start's_distance_from_the_void_Å": 0.5, "at_the_start": {"neighbours": {"Ta": {"count": 8, "shortest_Å": 2.56, "mean_Å": 2.74}}, "charge_e": -0.57, "volume_Å³": 15.4, "moment_μB": 0.0, "atoms_near": "Ta 0.80 2.18 1.06; Ta 1.72 -1.88 -0.69; Ta -0.45 -1.06 -2.43; Ta -0.69 -0.34 2.58; Ta -1.38 -2.35 0.00; N -2.36 -0.76 1.17; Ta 1.19 1.57 -2.06; Ta 2.38 -0.07 1.58; N 1.65 -0.47 -2.31; Ta -2.12 1.56 1.20; N -0.92 1.07 -2.67; N -1.30 2.86 -0.06; N 1.02 0.97 2.83; N 1.67 2.98 -0.61; N 0.50 -3.44 0.30; Ta 0.95 -2.63 2.13"}, "host_atoms_displaced_over_1_Å_at_the_start": {"N": 2}, "rise_in_the_cell's_pressure_on_insertion_GPa": 0.89, "estimated_change_at_a_relaxed_volume_eV": {"solution_energy": -0.01, "barrier": -0.14}, "at_the_top": {"neighbours": {"N": {"count": 1, "shortest_Å": 1.96, "mean_Å": 1.96}, "Ta": {"count": 7, "shortest_Å": 2.47, "mean_Å": 2.91}}, "charge_e": -0.06, "volume_Å³": 15.2, "moment_μB": 0.0, "atoms_near": "N -0.49 -1.82 -0.53; Ta -1.89 1.53 -0.42; Ta 1.88 -1.53 -0.59; N -0.46 2.25 1.12; Ta 1.59 1.17 1.64; Ta -0.45 -2.79 1.25; Ta 2.28 1.74 -1.42; Ta -1.26 1.22 2.72; Ta -2.58 -2.00 -0.67; N -3.20 0.01 -1.01; N 1.84 -2.82 0.94; Ta 0.31 -1.03 3.37; N -2.91 1.45 1.43; Ta -0.24 2.16 -2.83"}, "moving_most_across_the_top": "the guest", "at_the_end": {"neighbours": {"N": {"count": 2, "shortest_Å": 2.13, "mean_Å": 2.22}, "Ta": {"count": 7, "shortest_Å": 2.56, "mean_Å": 2.72}}, "charge_e": -0.35, "volume_Å³": 14.1, "moment_μB": 0.0}, "jump_Å": 4.1, "neighbours_left_behind": 7, "other_atoms_that_moved_over_1_Å": ["Ta 1.1", "N 1.0"], "band": [[0.0, 0.0], [0.0, 0.19], [0.1, 0.15], [0.1, 0.27], [0.1, 0.66], [0.3, 1.28], [1.7, 1.97], [2.9, 2.73], [3.8, 1.55], [4.1, 1.45], [4.1, 1.54]], "band's_warnings": ["neb_end_point"], "other_bands'_tops_eV": ["3.03", "3.13", "3.14 (unfinished)", "3.35 (unfinished)", "3.50 (unfinished)"], "moved_with_spin": false, "rise_in_the_cell's_pressure_from_start_to_top_GPa": 2.08}}, {"cell": 1, "solution_energy_eV": {"PBEsol": 0.44, "RPBE": 0.73}, "barrier_eV": {"PBEsol": 1.11, "RPBE": 1.01}, "top_over_the_element_eV": {"PBEsol": 1.54, "RPBE": 1.74}, "end_over_start_eV": {"PBEsol": 0.51, "RPBE": 0.46}, "log10_of_the_hop's_rate_per_s": {"100 °C": {"r²SCAN": -0.6, "PBEsol": -2.0, "RPBE": -0.8, "spread": 1.4}, "400 °C": {"r²SCAN": 5.6, "PBEsol": 4.9, "RPBE": 5.5, "spread": 0.7}}, "in_r²SCAN": {"start's_distance_from_the_void_Å": 0.5, "at_the_start": {"neighbours": {"N": {"count": 1, "shortest_Å": 2.04, "mean_Å": 2.04}, "Ta": {"count": 9, "shortest_Å": 2.48, "mean_Å": 2.86}}, "charge_e": -0.29, "volume_Å³": 14.1, "moment_μB": 0.0, "atoms_near": "N -0.80 1.18 -1.47; Ta 0.72 -1.85 1.49; Ta 1.66 1.37 -1.38; Ta 0.01 0.59 2.70; Ta -1.54 2.30 0.04; N -1.93 -1.36 -1.45; Ta -0.48 -0.42 -2.73; N -1.47 -0.85 2.26; Ta 2.05 -1.69 -1.02; Ta -2.55 -1.24 0.52; N 2.45 1.54 0.56; N 1.84 -0.39 2.57; Ta -0.71 -3.01 -1.03; Ta 0.90 3.04 1.10; N 0.59 -2.26 -2.51; Ta -3.01 0.46 -1.91"}, "host_atoms_displaced_over_1_Å_at_the_start": {}, "rise_in_the_cell's_pressure_on_insertion_GPa": 1.16, "estimated_change_at_a_relaxed_volume_eV": {"solution_energy": -0.03, "barrier": -0.04}, "at_the_top": {"neighbours": {"N": {"count": 2, "shortest_Å": 1.9, "mean_Å": 2.03}, "Ta": {"count": 7, "shortest_Å": 2.42, "mean_Å": 2.74}}, "charge_e": -0.08, "volume_Å³": 13.6, "moment_μB": 0.0, "atoms_near": "N 1.25 1.43 -0.07; N 0.55 -0.65 1.98; Ta -0.82 -2.15 0.76; Ta 0.23 1.23 -2.12; Ta -1.25 0.43 2.20; Ta 0.79 -1.93 -1.65; Ta -0.36 2.88 0.50; Ta 1.74 1.33 2.05; N -2.01 1.02 -2.10; Ta 3.12 0.20 -0.19; N -2.67 -0.95 1.55; Ta -2.76 2.15 -0.61"}, "moving_most_across_the_top": "the guest", "at_the_end": {"neighbours": {"N": {"count": 2, "shortest_Å": 1.98, "mean_Å": 1.98}, "Ta": {"count": 7, "shortest_Å": 2.48, "mean_Å": 2.72}}, "charge_e": -0.16, "volume_Å³": 13.9, "moment_μB": 0.0}, "jump_Å": 2.37, "neighbours_left_behind": 6, "other_atoms_that_moved_over_1_Å": [], "band": [[0.0, 0.0], [0.5, 0.25], [0.9, 0.76], [1.4, 1.01], [1.9, 0.89], [2.4, 0.73], [2.4, 0.55]], "other_bands'_tops_eV": ["1.01", "1.33 (unfinished)", "2.14 (unfinished)", "2.83 (unfinished)"], "moved_with_spin": false, "rise_in_the_cell's_pressure_from_start_to_top_GPa": 0.64}}, {"cell": 2, "solution_energy_eV": {"r²SCAN": 0.42, "PBEsol": 0.39, "RPBE": 0.59}, "barrier_eV": {"r²SCAN": 2.09, "PBEsol": 2.13, "RPBE": 1.84}, "top_over_the_element_eV": {"r²SCAN": 2.51, "PBEsol": 2.52, "RPBE": 2.42}, "end_over_start_eV": {"r²SCAN": 1.97, "PBEsol": 1.98, "RPBE": 1.76}, "log10_of_the_hop's_rate_per_s": {"100 °C": {"r²SCAN": -15.4, "PBEsol": -15.8, "RPBE": -11.9, "spread": 3.9}, "400 °C": {"r²SCAN": -2.5, "PBEsol": -2.8, "RPBE": -0.6, "spread": 2.2}}, "in_r²SCAN": {"start's_distance_from_the_void_Å": 0.1, "at_the_start": {"neighbours": {"Ta": {"count": 8, "shortest_Å": 2.47, "mean_Å": 2.63}}, "charge_e": -1.02, "volume_Å³": 15.2, "moment_μB": 0.0, "atoms_near": "Ta 2.25 1.02 -0.11; Ta -2.04 -0.53 1.38; Ta -1.48 -1.28 -1.60; Ta 1.81 -1.82 -0.13; Ta -1.74 1.84 -0.63; Ta 0.74 -0.57 2.47; Ta 0.00 2.14 1.65; N -1.11 0.72 -2.42; Ta 1.08 0.07 -2.80; N 2.06 1.16 2.04; N -2.07 -2.38 0.33; N 1.75 1.86 -2.07; N 1.23 3.07 0.32; Ta -0.32 -3.32 1.26"}, "host_atoms_displaced_over_1_Å_at_the_start": {}, "rise_in_the_cell's_pressure_on_insertion_GPa": 1.73, "estimated_change_at_a_relaxed_volume_eV": {"solution_energy": -0.06, "barrier": -0.17}, "at_the_top": {"neighbours": {"Ta": {"count": 7, "shortest_Å": 2.37, "mean_Å": 2.63}}, "charge_e": -0.68, "volume_Å³": 15.0, "moment_μB": 0.0, "atoms_near": "Ta 1.44 0.55 1.80; N -0.54 -2.27 0.76; Ta -2.25 1.03 -0.23; Ta -0.56 -0.55 -2.40; Ta 2.43 0.30 -1.03; Ta -0.91 -1.00 2.40; N -2.24 -1.01 -1.26; Ta 1.58 -2.04 1.03; Ta 0.27 2.28 -1.65; N 1.24 0.73 -2.72; N -2.78 -0.08 1.63; N 3.08 -0.42 0.90; Ta -2.72 -2.05 0.48; Ta -0.21 -3.49 -0.79"}, "moving_most_across_the_top": "the guest", "at_the_end": {"neighbours": {"N": {"count": 1, "shortest_Å": 2.13, "mean_Å": 2.13}, "Ta": {"count": 9, "shortest_Å": 2.42, "mean_Å": 2.77}}, "charge_e": -0.43, "volume_Å³": 13.7, "moment_μB": 0.0}, "jump_Å": 3.21, "neighbours_left_behind": 5, "other_atoms_that_moved_over_1_Å": ["N 1.1"], "band": [[0.0, 0.0], [0.1, 0.42], [0.1, 0.64], [0.2, 0.54], [0.4, 0.38], [0.8, 0.51], [1.5, 0.96], [1.8, 1.07], [2.2, 1.54], [2.7, 2.04], [3.2, 1.95]], "other_bands'_tops_eV": ["2.33", "2.34 (unfinished)", "2.54 (unfinished)"], "moved_with_spin": false, "rise_in_the_cell's_pressure_from_start_to_top_GPa": 1.67}}, {"cell": 2, "doubts": ["Some of these results are doubtful; see the notes after them."], "solution_energy_eV": {"r²SCAN": 0.79, "PBEsol": 0.49, "RPBE": 0.8}, "barrier_eV": {"r²SCAN": 1.7, "PBEsol": 1.89, "RPBE": 1.56}, "top_over_the_element_eV": {"r²SCAN": 2.49, "PBEsol": 2.38, "RPBE": 2.37}, "end_over_start_eV": {"r²SCAN": 0.4, "PBEsol": 0.65}, "log10_of_the_hop's_rate_per_s": {"100 °C": {"r²SCAN": -10.1, "PBEsol": -12.6, "RPBE": -8.2, "spread": 4.4}, "400 °C": {"r²SCAN": 0.4, "PBEsol": -1.0, "RPBE": 1.4, "spread": 2.4}}, "in_r²SCAN": {"start's_distance_from_the_void_Å": 0.7, "at_the_start": {"neighbours": {"N": {"count": 1, "shortest_Å": 2.25, "mean_Å": 2.25}, "Ta": {"count": 8, "shortest_Å": 2.5, "mean_Å": 2.81}}, "charge_e": -0.28, "volume_Å³": 15.0, "moment_μB": 0.0, "atoms_near": "N -0.62 -2.14 -0.28; N 1.89 -1.17 -1.04; Ta -0.92 0.97 -2.11; Ta 2.62 0.22 0.35; Ta 0.64 0.57 2.54; Ta -1.61 -1.44 1.61; Ta 1.34 2.53 -0.57; Ta 0.35 -1.79 -2.33; Ta 1.27 -2.67 0.35; Ta -2.40 -1.48 -1.23; N 2.05 1.98 1.33; N -1.48 0.40 2.79; N -3.20 -0.57 0.55; N -0.45 2.87 -1.59; N -2.70 2.06 -0.05; N -1.38 -0.94 -3.10; Ta 2.18 0.30 -2.75"}, "host_atoms_displaced_over_1_Å_at_the_start": {"N": 1}, "rise_in_the_cell's_pressure_on_insertion_GPa": 2.25, "estimated_change_at_a_relaxed_volume_eV": {"solution_energy": -0.1, "barrier": -0.08}, "at_the_top": {"neighbours": {"N": {"count": 1, "shortest_Å": 2.12, "mean_Å": 2.12}, "Ta": {"count": 8, "shortest_Å": 2.58, "mean_Å": 2.89}}, "charge_e": -0.26, "volume_Å³": 15.7, "moment_μB": 0.0, "atoms_near": "N 0.00 1.79 -1.14; Ta -0.01 0.24 -2.57; Ta -0.78 -2.14 1.35; Ta 1.24 -0.10 2.42; N -0.97 -0.34 2.57; Ta -0.53 2.71 0.69; N -0.08 -2.86 -0.60; Ta -2.42 0.71 1.47; Ta 2.11 1.82 -1.12; Ta 3.04 -0.45 -0.02; N 2.61 1.29 1.02; N -2.40 2.23 -0.01; Ta -2.05 -2.31 -1.19; N 2.38 -1.84 -1.42; N -1.01 -1.71 -2.97"}, "moving_most_across_the_top": "N, 3.3 Å from the guest", "at_the_end": {"neighbours": {"N": {"count": 1, "shortest_Å": 2.2, "mean_Å": 2.2}, "Ta": {"count": 8, "shortest_Å": 2.51, "mean_Å": 2.78}}, "charge_e": -0.53, "volume_Å³": 16.3, "moment_μB": 0.0}, "jump_Å": 2.5, "neighbours_left_behind": 6, "other_atoms_that_moved_over_1_Å": ["N 2.2", "N 1.4", "N 1.1"], "band": [[0.0, 0.0], [0.1, 0.49], [0.2, 0.57], [0.2, 0.69], [0.9, 0.59], [0.9, 0.67], [1.0, 1.65], [1.0, 1.05], [1.2, 0.79], [2.1, 0.68], [2.5, 0.45]], "other_bands'_tops_eV": ["2.96", "3.01", "3.78 (unfinished)", "4.13 (unfinished)"], "moved_with_spin": false, "rise_in_the_cell's_pressure_from_start_to_top_GPa": 0.8}, "notes_on_the_results": {"doubts": ["The motion across the top is chiefly that of other atoms, so the barrier of the hopping atom's own step may differ."]}}, {"cell": 3, "doubts": ["Some of these results are doubtful; see the notes after them."], "solution_energy_eV": {"r²SCAN": -0.98, "PBEsol": -1.1, "RPBE": -0.75}, "barrier_eV": {"r²SCAN": 1.79, "PBEsol": 1.76, "RPBE": 1.72}, "top_over_the_element_eV": {"r²SCAN": 0.81, "PBEsol": 0.66, "RPBE": 0.97}, "end_over_start_eV": {"r²SCAN": 1.71, "PBEsol": 1.6, "RPBE": 1.68}, "log10_of_the_hop's_rate_per_s": {"100 °C": {"r²SCAN": -11.3, "PBEsol": -10.9, "RPBE": -10.3, "spread": 1.0}, "400 °C": {"r²SCAN": -0.3, "PBEsol": 0.0, "RPBE": 0.3, "spread": 0.6}}, "host_settled_by_eV": {"r²SCAN": 0.77}, "in_r²SCAN": {"start's_distance_from_the_void_Å": 0.2, "at_the_start": {"neighbours": {"N": {"count": 2, "shortest_Å": 2.28, "mean_Å": 2.33}, "Ta": {"count": 9, "shortest_Å": 2.64, "mean_Å": 2.87}}, "charge_e": -0.21, "volume_Å³": 14.2, "moment_μB": 0.0, "atoms_near": "N 1.77 -0.88 1.13; N 1.68 1.41 -0.91; Ta -0.46 -2.41 -0.97; Ta -1.17 2.16 1.08; Ta -2.21 -1.18 1.09; Ta -1.59 0.00 -2.29; Ta 1.41 -0.16 -2.55; Ta 0.60 0.15 2.89; Ta 0.40 -2.39 1.79; Ta 0.20 2.36 -1.92; Ta 3.02 0.42 0.19; N 0.67 2.35 2.05; N -2.94 0.83 1.27; N 1.32 -2.36 -2.16; Ta 2.50 -2.35 -0.40"}, "host_atoms_displaced_over_1_Å_at_the_start": {"N": 1, "Ta": 1}, "rise_in_the_cell's_pressure_on_insertion_GPa": 0.64, "estimated_change_at_a_relaxed_volume_eV": {"solution_energy": -0.04, "barrier": -0.09}, "at_the_top": {"neighbours": {"N": {"count": 1, "shortest_Å": 1.93, "mean_Å": 1.93}, "Ta": {"count": 6, "shortest_Å": 2.44, "mean_Å": 2.68}}, "charge_e": -0.35, "volume_Å³": 15.7, "moment_μB": 0.0, "atoms_near": "N -0.73 0.45 1.73; Ta 0.50 -0.24 -2.37; Ta -0.53 -1.74 1.81; Ta -0.97 2.23 -1.15; Ta 0.96 1.98 1.55; Ta 1.28 -2.30 -0.70; Ta -1.93 -1.99 -1.09; N -0.37 -3.34 0.02; N -0.48 3.30 0.55; Ta 2.24 2.10 -1.60; N -2.42 -2.18 1.26"}, "moving_most_across_the_top": "the guest", "at_the_end": {"neighbours": {"N": {"count": 1, "shortest_Å": 1.95, "mean_Å": 1.95}, "Ta": {"count": 9, "shortest_Å": 2.54, "mean_Å": 2.83}}, "charge_e": -0.38, "volume_Å³": 14.4, "moment_μB": 0.0}, "jump_Å": 3.08, "neighbours_left_behind": 7, "other_atoms_that_moved_over_1_Å": ["Ta 1.6"], "band": [[0.0, 0.0], [0.0, 0.46], [0.0, 0.82], [0.1, 0.83], [0.1, 0.69], [0.6, 0.97], [1.4, 1.62], [2.1, 1.77], [2.4, 1.76], [3.1, 1.69]], "other_bands'_tops_eV": ["2.61", "3.56", "3.73 (unfinished)", "5.03 (unfinished)"], "moved_with_spin": false, "rise_in_the_cell's_pressure_from_start_to_top_GPa": 0.95}, "notes_on_the_results": {"doubts": ["The host settled by 0.8 eV around this guest, so its cell is no longer quite the one that other guests met."]}}, {"cell": 3, "took_the_site_of_a_host_atom": "N", "doubts": ["Some of these results are doubtful; see the notes after them."], "solution_energy_eV": {"PBEsol": -0.34, "RPBE": 0.04}, "barrier_eV": {"r²SCAN": 2.37, "PBEsol": 2.57, "RPBE": 2.11}, "top_over_the_element_eV": {"r²SCAN": 2.35, "PBEsol": 2.23, "RPBE": 2.15}, "end_over_start_eV": {"r²SCAN": 1.32, "PBEsol": 1.33, "RPBE": 1.19}, "log10_of_the_hop's_rate_per_s": {"100 °C": {"r²SCAN": -19.1, "PBEsol": -21.8, "RPBE": -15.6, "spread": 6.2}, "400 °C": {"r²SCAN": -4.6, "PBEsol": -6.1, "RPBE": -2.6, "spread": 3.5}}, "in_r²SCAN": {"start's_distance_from_the_void_Å": 2.5, "at_the_start": {"neighbours": {"Ta": {"count": 8, "shortest_Å": 2.5, "mean_Å": 2.71}}, "charge_e": -0.85, "volume_Å³": 16.2, "moment_μB": 0.0, "atoms_near": "Ta 2.48 -0.18 0.21; Ta -2.03 1.51 0.42; Ta -1.95 -1.22 -1.16; Ta 1.30 2.26 -0.50; Ta -0.04 -1.67 2.11; Ta 0.72 -2.53 -0.83; Ta 0.94 1.21 2.41; N -2.37 0.92 -1.57; Ta 1.41 0.26 -2.69; N 1.80 -0.75 2.47; N 2.40 -1.27 -1.64; N -1.08 3.16 -0.42; N -1.04 2.23 2.31; N -1.30 -3.10 -0.34; N 0.89 2.42 -2.50"}, "host_atoms_displaced_over_1_Å_at_the_start": {"N": 3, "Ta": 2}, "rise_in_the_cell's_pressure_on_insertion_GPa": 1.82, "estimated_change_at_a_relaxed_volume_eV": {"solution_energy": -0.07, "barrier": -0.18}, "at_the_top": {"neighbours": {"Ta": {"count": 8, "shortest_Å": 2.66, "mean_Å": 2.97}}, "charge_e": -0.26, "volume_Å³": 17.5, "moment_μB": 0.0, "atoms_near": "N 2.07 -1.49 0.45; Ta -2.15 -1.38 0.73; Ta 1.95 -0.16 2.04; Ta 1.04 2.29 1.35; N 0.74 2.74 -0.64; Ta -0.70 -2.29 -1.75; Ta 0.44 -2.76 1.03; Ta -2.68 0.36 -1.53; N 0.98 0.89 -2.86; Ta 2.36 1.54 -1.47; Ta -0.54 2.26 -2.24; N -3.09 0.56 0.91; Ta -1.91 1.39 2.41"}, "moving_most_across_the_top": "Ta, 3.2 Å from the guest", "at_the_end": {"neighbours": {"N": {"count": 2, "shortest_Å": 2.2, "mean_Å": 2.22}, "Ta": {"count": 8, "shortest_Å": 2.67, "mean_Å": 2.9}}, "charge_e": 0.34, "volume_Å³": 13.5, "moment_μB": 0.0}, "jump_Å": 3.35, "neighbours_left_behind": 5, "other_atoms_that_moved_over_1_Å": ["Ta 3.4", "N 1.2"], "band": [[0.0, 0.0], [0.2, 0.19], [1.1, 0.84], [1.7, 1.64], [2.0, 2.42], [2.0, 2.25], [1.9, 1.65], [1.9, 0.66], [2.0, 0.79], [2.8, 1.31], [3.4, 1.3]], "band's_warnings": ["neb_end_point"], "other_bands'_tops_eV": ["2.32 (to no well)", "2.77 (unfinished)", "4.01 (unfinished)"], "moved_with_spin": false, "rise_in_the_cell's_pressure_from_start_to_top_GPa": 1.68}, "notes_on_the_results": {"doubts": ["The motion across the top is chiefly that of other atoms, so the barrier of the hopping atom's own step may differ."]}}], "run_times": ["a search for paths on the learned potential PET-MAD-S 1.6 (109 atoms): 4,177 s on 16 vCPUs (AMD EPYC).", "r²SCAN relaxations and elastic bands in our DFT code, for a guest in a void, 14 runs (109 atoms): 36 to 105 s each on one H200.", "searches for saddles and their ends with a learned potential, and not DFT, 8 runs (109 atoms): 37 to 105 s each on one shared H100.", "r²SCAN relaxations and elastic bands in our DFT code, for a guest in a void, 4 runs (109 atoms): 50 to 87 s each on one H100.", "a search for paths on the learned potential PET-MAD-S 1.6, 2 runs (109 atoms): 897 to 1,239 s each on 4 vCPUs (AMD EPYC, Intel Xeon).", "searches for lower electronic states, and single points in r²SCAN, PBEsol and RPBE, in our DFT code, 4 runs (108 to 109 atoms): 49 to 161 s each on one H100.", "searches for lower electronic states, and single points in r²SCAN, PBEsol and RPBE, in our DFT code, 7 runs (108 to 109 atoms): 50 to 153 s each on one H200.", "r²SCAN relaxation of an element's crystal in our DFT code (2 atoms): 9 s on 8 vCPUs (AMD EPYC).", "PBEsol relaxation of an element's crystal in our DFT code (2 atoms): 6 s on 8 vCPUs (AMD EPYC).", "RPBE relaxation of an element's crystal in our DFT code (2 atoms): 7 s on 8 vCPUs (AMD EPYC)."]}